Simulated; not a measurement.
{"formula": "ScCoIr2B2", "space_group": "Cmmm", "property": "optical response and colour of a metal", "method": {"name": "r²SCAN", "program": "dft", "known_error": "In our tests on 21 metals, its reflectance near 633 nm missed the measured one by 4 percentage points in the median, but by 19 to 28 in copper, TiN and AuAl₂, and in an earlier test by 38 in VN."}, "notes": ["The spectrum is that of independent particles, without local fields or spin–orbit coupling. The free electrons' damping isn't calculated, but taken as 0.1 eV. The transitions between bands are smeared by 0.1 eV, and their lifetimes, which would smooth peaks and dips, are left out.", "A reflectance is a flat surface's at normal incidence, and the colour is that of its mirror reflection in daylight. They and ε are means over polarisations. The film is free-standing and has that mean ε, and the sunlight is AM1.5G. The sphere is far smaller than the wavelength, and a value for a range is a mean over photon energy. The dip is the lowest clear local minimum from 390 to 750 nm, and its place is only rough.", "The lowest plasmon is taken as the first energy at which ε₁ rises through zero with an ε₂ under 2, or under 5 if that zero is sharp. The strongest peak of energy loss can lie far higher. Over 8 eV ε₁ often grazes zero, so the plasmon can be many eV wide, and another zero could have counted. Its energy hasn't been tested against measurement.", "The remaining notes are on the crystal's structure and ground state.", "r²SCAN puts the magnetic metals Cr, Fe and Co too low in energy beside many of their compounds, so one that has been made can seem unstable, most of all where that element is among its competing phases."], "values": {"unscreened_plasma_energy_of_free_electrons_eV": 3.69, "least_unscreened_plasma_energy_over_polarisations_eV": 2.76, "polarisation_of_plasmon_and_onset": "along c", "lowest_plasmon_eV": 23.77, "interband_onset_eV": null, "reflectance_percent": {"450 nm": 49, "550 nm": 53, "633 nm": 52, "650 nm": 53}, "permittivity_at_633_nm": {"ε1": 5.2, "ε2": 21}, "dip_in_reflectance": {"wavelength_nm": 470, "reflectance_percent": 47}, "interband_ε2": {"0.5 eV": 50, "0.75 eV": 26, "1 eV": 21, "1.25 eV": 22, "1.5 eV": 30, "2 eV": 20, "3 eV": 18, "5 eV": 8.1}, "colour_CIELAB": {"L*": 77, "a*": -1, "b*": 3, "C*": 3}, "sunlight_absorbed_by_an_opaque_piece_percent": 46, "daylight_through_a_10_nm_film_percent": 21, "width_of_hyperbolic_range_eV": 0.0, "absorption_of_a_small_sphere_in_water_um2_per_um3": {"400 to 700 nm": 12, "700 to 1350 nm": 4.2}, "mean_interband_ε2_from_800_to_2500_nm": 26}, "structure": {"cell": {"a": 5.405, "b": 8.847, "c": 2.973}, "sites": [["Sc", "2a", 0, 0, 0], ["Co", "2c", 0.5, 0, 0.5], ["Ir", "4f", 0.25, 0.25, 0.5], ["B", "4i", 0, 0.3491, 0]], "relaxed_in": "r²SCAN", "starting_structure": "a calculated one, made by putting other elements into a structure from the Materials Project or the Crystallography Open Database and relaxing it with the learned potential PET-OMat"}, "ground_state": {"method": "r²SCAN", "program": "dft", "energy_above_hull_meV_per_atom": 49, "magnetic_order": "none"}, "notes_on_the_results": {"notes": ["The free electrons' plasma energy is 3.69 eV (2.8 along a, 3.7 along b and 4.4 along c). The plasmon is given for light polarised along c, where the crystal conducts best. That polarisation's ε₁ first rises through zero at 1.05 eV, but with an ε₂ of 27 that is too damped to count as a plasmon. The lowest zero that is sharp, or has little loss, is the plasmon at 23.77 eV.", "Up to 8 eV, the mean ε₂ of the transitions between bands has a local peak of 31 at 1.5 eV. For light polarised along c, the ε₂ of the transitions between bands is already over 1 at 0.3 eV, the lowest energy that is looked at, so no onset is given. A clear window, in which it stays under 1 just above the plasmon, is looked for only where the plasmon lies under 5 eV.", "At 633 nm, by axis, ε is 9.7 + 20i along a, 7.7 + 23i along b and −2.0 + 19i along c. Depending on the polarisation, it reflects 49% along a, 52% along b and 55% along c, a contrast of 6 points.", "The absorption of a small sphere of it in water has no strong, clear peak between 0.5 and 5 eV, but rises to 53 μm² per μm³ by 5 eV. The sphere's plasmon needs ε₁ near −3.5 and a small ε₂.", "From 5.25 eV to 6.34 eV, ε₁ is negative for one polarisation and positive for another, and that is the widest of several such stretches. But to count as hyperbolic it has to be larger in size than ε₂ in both, and no such range is 0.05 eV wide. Within that stretch it comes nearest at 6.20 eV, where ε is 1.4 + 7.2i along a, 0.80 + 5.8i along b and −0.78 + 7.7i along c."]}, "run_times": {"this_property": ["r²SCAN single point with independent-particle optics (6 atoms, 864 k-points, 432-point k-mesh for the optics, 79 bands, k·p interpolation between the k-points): 53 s on 4 vCPUs (AMD EPYC)."]}}